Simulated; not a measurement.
{"formula": "YRh2Al10", "space_group": "Cmcm", "property": "Bader charges", "method": {"name": "r²SCAN, with Bader's analysis of the density", "program": "our DFT code", "known_error": "In our tests on over 100 crystals, our DFT code's and VASP's mean charges of an element differed by 0.01 e in the median, and by about 0.3 e at most, in perchlorates, where our DFT code's match a calculation with all the electrons."}, "notes": ["Sites are numbered by element in the order of the structure's list, and are given only where an element's atoms differ by 0.05 e or more.", "A Bader charge is not an oxidation state: in a salt it's usually smaller, and in an alloy it also counts how the atoms share the space.", "Our own script averages the atoms' charges, and gives any maximum of the density on a bond between two like atoms of a non-metal or metalloid to those atoms.", "Electrons between the atoms, as in an electride, count as an atom's unless the density has a maximum there."], "values": {"mean_charges_e": {"Y": 1.55, "Rh": -4.69, "Al": 0.78}, "charges_of_unlike_sites_e": {"Al1": 1.06, "Al2": 0.69, "Al3": 0.75, "Al4": 0.6, "Al5": 0.82}, "mean_basin_volumes_Å3": {"Y": 15.8, "Rh": 34.5, "Al": 12.4}}, "structure": {"cell": {"a": 8.984, "b": 10.213, "c": 9.085}, "sites": [["Y", "4c", 0, 0.1269, 0.25], ["Rh", "8d", 0.25, 0.25, 0], ["Al", "8e", 0.2221, 0, 0], ["Al", "8f", 0, 0.1553, 0.6016], ["Al", "8f", 0, 0.3791, 0.0535], ["Al", "8g", 0.1471, 0.6274, 0.25], ["Al", "8g", 0.2291, 0.368, 0.25]], "relaxed_in": "r²SCAN", "starting_structure": "a calculated one from the Alexandria database"}, "ground_state": {"method": "r²SCAN", "program": "our DFT code", "energy_above_hull_meV_per_atom": 0, "magnetic_order": "none"}, "run_times": {"this_property": ["Our DFT code, r²SCAN single point with Bader charges (26 atoms, 240 k-points): 1.8 min on 16 vCPUs (Intel Xeon)."]}}